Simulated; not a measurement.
{"step": "MoO2I2* → MoO2I* + I*", "face": "Mo(111)", "about": "Part of a network of reactions for the thermal atomic layer deposition of Mo on itself. The slab was cut from the crystal at rev-vdW-DF2's lattice (a = 3.149 Å), and is 9.7 Å thick, with its lowest 50% of atoms held. In rev-vdW-DF2 its surface energy is 8% above that of the lowest face that was tried, (110). In rev-vdW-DF2's tests of this slab with Cl, CO and an adatom, a finer k-mesh than the energies' moved an energy of adsorption by up to 0.03 eV (1.5%), a wider cell (where the site was the same) by 0.010 eV (0.6%), and more held layers by 0.06 eV (3.7%), where the percentages are of those energies' mean size.", "method": "Plane-wave PAW DFT in our DFT code. rev-vdW-DF2 made the structures and vibrations, from starts that learned potentials proposed, and r²SCAN+rVV10, optB88-vdW and RPBE are single points on those structures. optB88-vdW is close kin to rev-vdW-DF2, so their agreement shows little, and RPBE has no dispersion, so it binds large fragments too weakly. A star marks what is adsorbed. Each fragment is alone in its cell on a clean face, where a film that grows is crowded and rough. Energies are electronic, with no zero-point energy unless they say so. The slab is Mo84, with its lowest 42 atoms held, in a cell of 1.20 nm² by 25 Å, with a dipole correction. Its k-mesh is 2×2 shifted for structures and 3×3 shifted for energies, which are extrapolated from a Gaussian smearing of 0.2 eV. Each energy had a search for lower electronic states. rev-vdW-DF2's also tested for a magnet, and the other methods have spin only where it found one. Wavenumbers are with the slab held still, so by the reduced mass the stretch of a bond to one of its atoms is too low, by up to about half where that atom is much the lighter. Reactants and products are each at their lowest found, and apart, from runs that aren't among those timed here. For a metal complex that any cycle doses, a whole silane, H2, O2, O3 and N2O, that is only among the forms in which it lands from the gas. Free molecules and solids were relaxed in rev-vdW-DF2 too, in cells and meshes of their own, and each method has one cutoff for them and the slab. Atoms count as bonded within 1.22 times the sum of their covalent radii plus 0.1 Å, and hollows of different stacking aren't told apart.", "search": "The learned potential PET-MAD began 18 scans and 40 guesses with the bonds half made, and refined the lowest, which it also tried at 24 other places. Another learned potential climbed from 32 copies of the lowest tops. DFT tried 2 of the lowest paths, and a lower one may exist. Moves between sites and conformers are taken to be faster than the step. One calculator jumped between all these structures, which is the likely cause of any warning on its trajectory's energy.", "known_errors": ["Against 15 barriers of small molecules on Ru, Rh, Ir and NiAl, derived from measurements (three are those of functionals that match molecular beams, one of them RPBE), the mean absolute error was 0.41 eV (46% of the mean size) in rev-vdW-DF2, 0.50 (55%) in r²SCAN+rVV10, 0.35 (39%) in optB88-vdW and 0.16 (18%) in RPBE. On average rev-vdW-DF2 put the 7 from the gas 0.56 eV (77%) too low, the 5 splittings on the surface 0.29 eV (31%) too low and the 3 recombinations 0.28 eV (22%) too high. In rev-vdW-DF2, 29 differences between them of over 0.2 eV (0.87 on average) were 58% off, and 86% had the right sign. So rev-vdW-DF2 missed our pass mark (0.2 eV and 25%, with differences under 50% off and 85% right in sign). RPBE met it. Trends between faces are barely tested. No measured case had a halogen, a precursor or a large ligand, or was on Mo or a silicide.", "In all 26 whole reactions that were checked against tabulated enthalpies (of metal halides, carbonyls and RuO₄), all four methods put the way from the gaseous precursor to the film too far uphill, by a mean 1.6 to 1.9 eV a molecule (47% to 57% of the mean size). Their spread doesn't show this error, and how it's shared among the steps is unknown.", "A random 162 steps were searched again on PET-MAD alone, about three times as hard and from another seed. In rev-vdW-DF2 its top was over 0.1 eV lower (about 14% of a typical barrier) in 24, and that much higher in 11. Only 10 of the lower ones were converged saddles that lead to the products, and those were at most 0.5 eV lower.", "As a test of the program alone, VASP made r²SCAN+rVV10 single points on the same structures for 1099 steps of smaller fragments without spin. Its barriers differed from our DFT code's by a mean 0.004 eV (0.6% of their mean size), and by at most 0.03."], "outcome": "The top is a saddle that was converged on DFT's forces, with a negative curvature along its mode. DFT relaxations from its two sides gave the structures before and after it. Those could stop at 0.05 eV/Å, so either may be a shelf and no true minimum.", "top_above_the_reactants_eV": {"rev-vdW-DF2": 0.49, "r²SCAN+rVV10": 0.58, "optB88-vdW": 0.53, "RPBE": 0.5, "range": "0.09 eV, 17% of their mean size (0.09 eV without RPBE)"}, "top_above_the_free_molecule_eV": {"rev-vdW-DF2": -6.79, "r²SCAN+rVV10": -7.45, "optB88-vdW": -6.65, "RPBE": -4.77, "range": "2.68 eV, 42% of their mean size (0.80 eV without RPBE)", "signs": "agree"}, "reaction_energy_eV": {"rev-vdW-DF2": -0.15, "r²SCAN+rVV10": -0.19, "optB88-vdW": -0.16, "RPBE": -0.24, "range": "0.09 eV, 49% of their mean size (0.04 eV without RPBE)", "signs": "agree"}, "rates": {"about": "By transition-state theory, at kT/h over the highest in free energy of the top and the two sides, with no tunnelling, diffusion or count of equivalent paths. Where two fragments meet, a constant is per site, and is to be multiplied by both coverages. The adsorbate's atoms vibrate harmonically on a rigid slab, with imaginary modes and those under 50 cm⁻¹ raised to that, which understates the entropy of what is loosely bound.", "°C": [200, 300, 400], "forward": {"rev-vdW-DF2_zero_point_change_to_the_top_eV": 0.0, "rev-vdW-DF2_prefactor_over_the_top_at_300_°C_per_s": "1.6e+12", "log10_rate_constant_per_s": {"rev-vdW-DF2": [7.0, 7.9, 8.6], "r²SCAN+rVV10": [6.1, 7.1, 7.9], "optB88-vdW": [6.6, 7.6, 8.3], "RPBE": [6.9, 7.8, 8.5], "range": [0.9, 0.8, 0.7], "range_without_RPBE": [0.9, 0.8, 0.7]}}, "backward": {"rev-vdW-DF2_zero_point_change_to_the_top_eV": 0.0, "rev-vdW-DF2_prefactor_over_the_top_at_300_°C_per_s": "1.5e+12", "log10_rate_constant_per_s": {"rev-vdW-DF2": [5.4, 6.6, 7.4], "r²SCAN+rVV10": [4.0, 5.4, 6.4], "optB88-vdW": [4.8, 6.1, 7.0], "RPBE": [4.3, 5.7, 6.7], "range": [1.4, 1.2, 1.0], "range_without_RPBE": [1.4, 1.2, 1.0]}}, "from_the_gas": {"about": "Of an ideal gas that is trapped at every collision, and then either leaves or takes this step, on 15 sites a nm².", "collisions_per_site_and_s_at_10_Pa": [4100.0, 3800.0, 3500.0], "log10_chance_per_collision": {"rev-vdW-DF2": [0.0, 0.0, 0.0], "r²SCAN+rVV10": [0.0, 0.0, 0.0], "optB88-vdW": [0.0, 0.0, 0.0], "RPBE": [0.0, 0.0, 0.0], "range": [0.0, 0.0, 0.0], "range_without_RPBE": [0.0, 0.0, 0.0]}}}, "in_rev-vdW-DF2": {"apart": {"MoO2I2*": "Mo to 7 Mo; I to 1 Mo; I to 3 Mo; O to 2 Mo (×2)", "MoO2I*": "Mo to 7 Mo; I to 1 Mo; O to 2 Mo (×2)", "I*": "I to 3 Mo"}, "along_the_path": {"before": {"eV_against_the_top_on_the_structures_mesh": -0.31, "parting_Mo1–I2_Å": 2.96, "bonded": "Mo to 7 Mo; I to 3 Mo (×2); O to 2 Mo; O to 1 Mo"}, "top": {"eV_against_the_top_on_the_structures_mesh": 0.0, "parting_Mo1–I2_Å": 4.34, "bonded": "Mo to 7 Mo; I to 3 Mo (×2); O to 2 Mo; O to 1 Mo"}, "after": {"eV_against_the_top_on_the_structures_mesh": -0.06, "parting_Mo1–I2_Å": 4.74, "bonded": "Mo to 7 Mo; I to 4 Mo; I to 3 Mo; O to 2 Mo; O to 1 Mo"}}, "at_the_top": {"bonds_to_the_slab_Å": {"Mo1–Mo(s)": [2.57, 2.65, 2.85, 2.96, 3.01, 3.02, 3.28], "I2–Mo(s)": [2.9, 2.93, 3.21], "I3–Mo(s)": [2.82, 2.88, 3.28], "O4–Mo(s)": [2.03, 2.11], "O5–Mo(s)": [1.84]}, "own_bonds_Å": {"Mo1–I3": 2.97, "Mo1–O4": 1.97, "Mo1–O5": 2.05}, "bader_charge_e": -2.0, "bader_charges_e": {"Mo1": 0.82, "I2": -0.42, "I3": -0.39, "O4": -1.05, "O5": -0.96}, "work_function_eV": {"clean": 4.27, "with_it": 4.47}, "d_band_centre_of_the_bonded_atoms_when_clean_eV": -0.15, "largest_move_of_a_slab_atom_Å": 0.26, "wavenumbers_cm-1": "37i 48 73 75 87 112 123 134 194 240 319 349 470 505 656", "structure_Å": "Mo1 0.00 0.00 1.06; I2 3.88 1.76 1.86; I3 -2.34 1.54 2.06; O4 1.45 -1.32 1.24; O5 -1.17 -1.44 1.94; Mo(s) 0.16 0.11 -1.50; Mo(s) -2.40 0.61 -0.66; Mo(s) 1.02 -2.31 -0.58; Mo(s) 1.89 2.09 -0.62; Mo(s) -0.61 2.62 0.10; Mo(s) 2.78 -0.30 0.08; Mo(s) -1.61 -1.92 0.21; Mo(s) 3.59 4.00 0.04; Mo(s) -4.91 1.15 0.06"}}, "doubts": ["Some of these results are doubtful; see the notes after them."], "notes_on_the_results": {"doubts": ["MoO2I2* is 0.21 eV higher in rev-vdW-DF2 in the lowest pose found with no bond past the usual limit.", "MoO2I* has a pose 0.33 eV lower in rev-vdW-DF2 that counts as broken, though its Mo–I distance is only 3.57 Å, so its energy depends on where a bond is taken to end.", "On PET-MAD the molecule broke as it landed in 108 of 112 tries, so it probably also has a faster way to split than this one."]}, "run_times": ["a search for a fragment's poses with the learned potential PET-MAD (89 atoms): 998 s on 16 vCPUs (AMD EPYC).", "a search for a step's saddles with the learned potential PET-MAD (89 atoms): 1,825 s on 16 vCPUs (AMD EPYC).", "rev-vdW-DF2 search for a saddle and its ends in our DFT code, with the learned potential PET-MAD choosing the steps, 2 runs (89 atoms): 504 to 1,885 s each on 16 vCPUs (AMD EPYC, Intel Xeon).", "rev-vdW-DF2 relaxation of a slab in our DFT code (84 atoms): 71 s on 16 vCPUs (Intel Xeon).", "rev-vdW-DF2 single point on a slab in our DFT code, with a search for lower electronic states, 3 runs (84 to 89 atoms): 55 to 929 s each on 16 vCPUs (AMD EPYC, Intel Xeon).", "r²SCAN+rVV10 single point on a slab in our DFT code, with a search for lower electronic states, 2 runs (84 to 89 atoms): 183 to 240 s each on 16 vCPUs (AMD EPYC).", "optB88-vdW single point on a slab in our DFT code, with a search for lower electronic states, 2 runs (84 to 89 atoms): 78 to 81 s each on 16 vCPUs (AMD EPYC, Intel Xeon).", "RPBE single point on a slab in our DFT code, with a search for lower electronic states, 2 runs (84 to 89 atoms): 73 to 168 s each on 16 vCPUs (AMD EPYC, Intel Xeon).", "searches for saddles and their ends with a learned potential, and not DFT (89 atoms): 14 s on one shared H100.", "rev-vdW-DF2 force constants of an adsorbate by finite differences in our DFT code (89 atoms): 509 s on 16 vCPUs (AMD EPYC)."]}